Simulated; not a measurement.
{"formula": "Sc3Cu8Ag", "space_group": "P3m1", "property": "Bader charges", "method": {"name": "r²SCAN, with Bader's analysis of the density", "program": "our DFT code", "known_error": "In our tests on over 100 crystals, our DFT code's and VASP's mean charges of an element differed by 0.01 e in the median, and by about 0.3 e at most, in perchlorates, where our DFT code's match a calculation with all the electrons."}, "notes": ["Sites are numbered by element in the order of the structure's list, and are given only where an element's atoms differ by 0.05 e or more.", "A Bader charge is not an oxidation state: in a salt it's usually smaller, and in an alloy it also counts how the atoms share the space.", "Our own script averages the atoms' charges, and gives any maximum of the density on a bond between two like atoms of a non-metal or metalloid to those atoms.", "Electrons between the atoms, as in an electride, count as an atom's unless the density has a maximum there."], "structure": {"cell": {"a": 4.948, "c": 8.105}, "sites": [["Sc", "1a", 0, 0, 0], ["Sc", "1a", 0, 0, 0.3894], ["Sc", "1b", "1/3", "2/3", 0.543], ["Cu", "1c", "2/3", "1/3", 0.4528], ["Cu", "1c", "2/3", "1/3", 0.956], ["Cu", "3d", 0.4975, 0.5025, 0.2074], ["Cu", "3d", 0.8339, 0.1661, 0.7057], ["Ag", "1b", "1/3", "2/3", 0.9021]], "relaxed_in": "r²SCAN", "starting_structure": "a calculated one from the Alexandria database"}, "values": {"mean_charges_e": {"Sc": 1.55, "Cu": -0.52, "Ag": -0.45}, "charges_of_unlike_sites_e": {"Sc1": 1.59, "Sc2": 1.52, "Sc3": 1.54, "Cu1": -0.73, "Cu2": -0.33, "Cu3": -0.57, "Cu4": -0.47}, "mean_basin_volumes_Å3": {"Sc": 11.2, "Cu": 14.9, "Ag": 18.9}}, "ground_state": {"method": "r²SCAN", "program": "our DFT code", "energy_above_hull_meV_per_atom": 9, "magnetic_order": "none"}, "run_times": {"this_property": ["Our DFT code, r²SCAN single point with Bader charges (12 atoms, 600 k-points): 67 s on 4 vCPUs (AMD EPYC)."]}}